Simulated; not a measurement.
{"film": "amorphous InGaZnO₄", "defect": "an added O₂ molecule", "series": "O₂ molecules in amorphous InGaZnO₄, from site to site", "method": "Plane-wave PAW DFT in our DFT code, at the one k-point (¼, ¼, ¼) and at the film's own fixed lattice. r²SCAN found the structures, with the middle of a smooth cutoff at 330 eV in the searches and then at 540 eV. HSE06, DD-PBE0 and HISS are single points at those structures, at 510 eV. DD-PBE0 has 1/ε∞ = 0.276 of exact exchange, by the film's calculated ε∞, and HISS is a double range-separated hybrid. An even number of electrons was relaxed without spin, and then tested for a lower magnetic state in r²SCAN, but not in the hybrids. \"HSE06, relaxed\" is no single point, but has each structure converged again in HSE06. At each charge DFT relaxed starting structures about the site. Where a first round of those gave a form of the wanted sort, with an even number of electrons, a learned potential proposed more. The lowest form of that sort was taken, which needn't be the lowest in the cell. Where hops were searched, it then settled, step by step, into any lower minimum that it reaches with its charge kept, either over less than 0.2 eV or, if that minimum is no hop away, by a way no higher than its lowest hop. The film wasn't annealed about it. The two added O stay bonded: as a molecule at 0, a superoxide at −1 and a peroxide at −2. Unlike other even forms, the molecule was relaxed with spin, as a triplet, and has to keep at least 1.4 of its spin of 2 on its own atoms. Two separate added O may lie lower, and so may the charge −4, as two oxide ions. The first starts lay within about 3.5 Å of the chosen O, and were followed wherever they relaxed to. No dispersion correction was added, which would lower a molecule's energy in the film. Its turning and rattling are treated as harmonic vibrations, which is crude in a wide void. A formation energy has the Fermi level at the same method's conduction edge, counts O from ½O₂ at rest, and has Kumagai and Oba's correction for a charge's images. A level (q/q′) is the Fermi level at which those charges' lowest forms tie. Unless they say otherwise, levels are counted from the same method's conduction edge in the perfect cell, with its atoms at rest, so a positive one is in the band. The valence edge is that cell's highest filled level, and a level under it means that the holes would rather be in the band. Two charges' forms may lie at different places, and what is calculated from both then includes the energy of that move. The edges are from a 2×2×2 mesh through Γ. Electrons that spread over more than a quarter of the atoms are the band's, and give no value. Atoms' charges and spins, lengths and harmonic wavenumbers are r²SCAN's, the last with all but the defect's own atoms held. A free energy adds the ideal gases, those atoms' modes and an O₂'s spin states, less the chosen O's three modes for each O of the film that those atoms include or replace, and no other change in the film's vibrations or edges. To see whether the glass itself had relaxed, each of r²SCAN's forms was undone and relaxed, which can miss a gain. A form one hop away wasn't, and may include one. It's the end of a hop that was recorded, and others may end lower. In, Ga and Zn count as bonded to O, F or N within 2.65, 2.35 and 2.5 Å, and to Cl within 0.35 more. Two anions are bonded within 2.1 Å, or 2.3 with Cl. A metal's count of O leaves out an added O₂. Its bond to O is broken or made if it passes that length by 0.15 Å on both sides. Coordinates are in Å from the middle of the defect's anions, or from the O that has most of a lone hole, as are a form's distances to the chosen site and to other forms. The film's change leaves out any atom that is added or taken out, with its bonds.", "film's_making": "The film is modelled by 8 cubic, periodic and stoichiometric cells of 168 atoms, with no surface and no hydrogen of their own. A learned potential cooled each from a melt, at 10 K/ps from 1,900 to 700 K, at no pressure. r²SCAN relaxed the cells to zero pressure, though a cube keeps a shear stress of about 1 GPa, and aged them: it put a vacancy (neutral, and +2) or a proton at each O, or a hydride beside each metal atom, relaxed, undid that and relaxed again, and kept any form that was over 0.04 eV lower with no O–O or metal–metal bond. A wider search can still find lower ones. A sputtered or ALD film isn't made so, and its structure may differ.", "known_errors": "At 30 sites of ten such defects in three compositions, r²SCAN's search was repeated with up to twice the starts and other random shakes. Of their 55 forms, 51 kept their energy within 0.05 eV. The other four differed by 0.3 to 0.5 eV (20 to 35% of r²SCAN's mean gap), two each way, so a search can miss a lower form. In cells four times as large, relaxed again in r²SCAN at the lower cutoff and with no new search, 55 formation energies moved by 0.13 eV, and 39 levels by 0.12 (root mean squares; both about 9% of that gap). Those of charged added O, of two holes and of two trapped electrons moved by up to 0.5. At the same structures, 16 r²SCAN levels differed in VASP by 0.04 eV, and 47 formation energies by 0.08 (root mean squares; 3 and 6% of that gap). From each method's conduction edge, 27 two-electron levels of added O, and of N, F or Cl in an O's place, lay on average 0.60 eV higher in r²SCAN than in the RPA with G₀W₀'s edge, and 0.42 higher in HSE06 (20 and 14% of G₀W₀'s gap). DD-PBE0's and HISS's differed from the RPA's by 2 and 4% of it (root mean squares).", "lab_check": "No energy or level of this defect in an amorphous film was compared with a measurement, so those and their trends with composition are unchecked. We found no sound measured energy of a peroxide of In, Ga or Zn. In crystals, the enthalpies of making Li₂O₂, SrO₂ and BaO₂ from their metals' oxides and O₂ were compared with measured ones, at 298 K and with r²SCAN's harmonic modes. HSE06's were too high by 0.29 eV for each added O (a root mean square; 49% of their size), which misses our bar of 0.2 eV, DD-PBE0's by 49%, HISS's by 41% and r²SCAN's by 27%. HSE06's changes between metals were off by 17% of the measured changes, within our bar of 50%. HSE06's gap of amorphous InGaZnO₄ is 21% under measured ones, and DD-PBE0's and HISS's are 8 to 9% over.", "cell": {"atoms": "In24 Ga24 Zn24 O96", "side_Å": 12.93, "film's_density_g/cm³": 5.84}, "site": "cell 2, site 86, an O that was chosen beside its cell's widest void", "cell's_gap_eV": {"r²SCAN": 1.43, "HSE06": 2.58, "DD-PBE0": 3.53, "HISS": 3.49, "HSE06, relaxed": 2.64}, "calculated_static_permittivity_in_the_correction": 13.1, "charges": [{"charge": "0", "starting_structures": "28, of which 5 shared their charge with a band, or had another spin on the molecule", "it_is": "a triplet O₂ molecule", "bonds": ["O–O at 1.206 Å"], "its_anions": [{"atom": "O", "its_metals_(and_how_many_O_each_has)": "none", "Bader_charge_e": -0.1, "spin": 0.86}, {"atom": "O", "its_metals_(and_how_many_O_each_has)": "none", "Bader_charge_e": -0.02, "spin": 0.94}], "from_the_chosen_site_Å": 2.33, "film's_change": {"furthest_move": "Zn by 0.56 Å", "move_over_0.5_Å": "1 Zn", "bonds_made": "1 Ga–O and 1 Zn–O"}, "its_own_atoms'_wavenumbers_cm⁻¹": [1560, 240, 226, 177, 147, 96], "formation_energy_eV": {"r²SCAN": 0.66, "HSE06": 1.14, "DD-PBE0": 1.13, "HISS": 1.12, "HSE06, relaxed": 1.12}, "to_add_for_a_free_energy_eV": {"against": "0.2 bar of O₂", "100 °C": 0.65, "250 °C": 0.89}}, {"charge": "−1", "starting_structures": "14, of which 1 shared their charge with a band, or had another spin on the molecule", "it_is": "a superoxide ion", "bonds": ["O–O at 1.321 Å"], "its_anions": [{"atom": "O", "its_metals_(and_how_many_O_each_has)": "Ga at 2.01 Å (5 O), Zn at 2.42 Å (4 O)", "Bader_charge_e": -0.44, "spin": 0.39}, {"atom": "O", "its_metals_(and_how_many_O_each_has)": "Zn at 2.26 Å (4 O), In at 2.36 Å (5 O)", "Bader_charge_e": -0.38, "spin": 0.48}], "from_the_chosen_site_Å": 5.27, "film's_change": {"furthest_move": "O by 0.37 Å", "bonds_made": "1 Zn–O"}, "its_own_atoms'_wavenumbers_cm⁻¹": [1175, 490, 337, 240, 231, 210], "highest_filled_Kohn–Sham_level,_where_it's_over_the_valence_edge_and_lies_at_the_defect,_from_the_conduction_edge_eV": {"r²SCAN": -1.11, "HSE06": -2.32, "DD-PBE0": -3.29, "HSE06, relaxed": -2.21}, "formation_energy_eV": {"r²SCAN": -0.14, "HSE06": 0.08, "DD-PBE0": -0.37, "HISS": -0.49, "HSE06, relaxed": 0.04}, "of_which_the_images'_correction_in_r²SCAN_eV": 0.08, "to_add_for_a_free_energy_eV": {"against": "0.2 bar of O₂", "100 °C": 0.73}}, {"charge": "−2", "starting_structures": "40", "it_is": "a peroxide ion", "bonds": ["O–O at 1.490 Å"], "its_anions": [{"atom": "O", "its_metals_(and_how_many_O_each_has)": "Zn at 1.91 Å (3 O), In at 2.23 Å (5 O), Zn at 2.41 Å (3 O)", "Bader_charge_e": -0.72}, {"atom": "O", "its_metals_(and_how_many_O_each_has)": "Zn at 1.93 Å (3 O), Ga at 2.00 Å (4 O)", "Bader_charge_e": -0.73}], "from_the_chosen_site_Å": 3.54, "film's_change": {"furthest_move": "O by 2.58 Å", "move_over_0.5_Å": "5 O, 1 Ga and 2 Zn", "bonds_broken": "1 In–O, 3 Ga–O and 4 Zn–O", "bonds_made": "1 In–O, 3 Ga–O and 3 Zn–O"}, "atoms_within_3.5_Å_xyz": "O 0.66 0.34 -0.08; O -0.66 -0.34 0.08; Zn -0.33 -1.27 -1.58; Zn 0.33 1.93 0.93; Ga -1.14 -0.74 1.98; O 0.09 0.56 2.58; In 2.53 -0.78 -0.54; O -0.38 0.36 -2.71; O 1.15 -2.37 -0.95; O -1.48 2.40 0.92; O -0.03 -2.26 2.08; Ga -2.87 1.30 0.47; O -2.84 -0.18 1.54; O 2.58 -1.41 1.51; Ga 0.81 -3.15 0.71; Ga -1.31 1.96 -2.42; O 2.33 0.05 -2.53; O -2.78 1.54 -1.38", "its_own_atoms'_wavenumbers_cm⁻¹": [860, 572, 544, 311, 247, 228], "formation_energy_eV": {"r²SCAN": -0.09, "HSE06": -0.06, "DD-PBE0": -0.91, "HISS": -1.14, "HSE06, relaxed": -0.12}, "of_which_the_images'_correction_in_r²SCAN_eV": 0.34, "to_add_for_a_free_energy_eV": {"against": "0.2 bar of O₂"}}], "between_the_charges'_forms_in_r²SCAN_Å": {"0 and −1": 6.5, "0 and −2": 3.8, "−1 and −2": 3.6}, "levels_from_the_conduction_edge_eV": {"(0/−2)": {"r²SCAN": -0.38, "HSE06": -0.6, "DD-PBE0": -1.02, "HISS": -1.13, "HSE06, relaxed": -0.62}, "(0/−1)": {"r²SCAN": -0.8, "HSE06": -1.06, "DD-PBE0": -1.5, "HISS": -1.61, "HSE06, relaxed": -1.08}, "(−1/−2)": {"r²SCAN": 0.05, "HSE06": -0.14, "DD-PBE0": -0.54, "HISS": -0.64, "HSE06, relaxed": -0.16}}, "correlation_energy_U,_the_second_electron's_level_less_the_first's_eV": {"r²SCAN": 0.84, "HSE06": 0.93, "DD-PBE0": 0.95, "HISS": 0.97, "HSE06, relaxed": 0.92}, "stablest_of_these_charges_at_the_conduction_edge,_before_any_hop": {"r²SCAN": "−1", "HSE06": "−2", "DD-PBE0": "−2", "HISS": "−2", "HSE06, relaxed": "−2"}, "those_methods_agree_on_it": false, "note_on_the_runs": "A run of rough relaxations has up to four, with the time of all and the steps of the longest.", "run_times": ["rough r²SCAN relaxations of a search, in our DFT code, 7 runs (170 atoms): 600 to 1,407 s each on 8 vCPUs (AMD EPYC, Intel Xeon).", "rough r²SCAN relaxations of a search, in our DFT code, 30 runs (168 to 170 atoms): 65 to 1,636 s each on 4 vCPUs (AMD EPYC, Intel Xeon).", "relaxations with a learned potential, and not DFT, 2 runs (170 atoms): 7 s each on one shared H100.", "r²SCAN relaxation and single point, in our DFT code (170 atoms): 921 s on 16 vCPUs (Intel Xeon).", "single points in HSE06, DD-PBE0, HISS, with the search for lower states, in our DFT code, 4 runs (168 to 170 atoms): 40 to 214 s each on one H100.", "HSE06 relaxation and single point, in our DFT code, 3 runs (170 atoms): 34 to 76 s each on one H100.", "r²SCAN force constants by finite differences, in our DFT code, 4 runs (168 to 170 atoms): 194 to 2,264 s each on 8 vCPUs (AMD EPYC, Intel Xeon).", "r²SCAN relaxation and single point, in our DFT code, 5 runs (168 to 170 atoms): 148 to 906 s each on 8 vCPUs (AMD EPYC, Intel Xeon).", "the molecule O₂ in each method, in our DFT code (2 atoms): 231 s on 8 vCPUs (AMD EPYC).", "HSE06 relaxation and single point, in our DFT code (168 atoms): 28 s on one H200.", "single points in r²SCAN, HSE06, DD-PBE0, HISS, with the search for lower states, in our DFT code (168 atoms): 114 s on one H200.", "single points in HSE06, with the search for lower states, in our DFT code (168 atoms): 34 s on one H200."]}